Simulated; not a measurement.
{"formula": "FrPt2Te3", "space_group": "R-3m", "property": "relaxed structure and formation energy", "method": {"name": "r²SCAN+rVV10", "program": "our DFT code", "known_error": "On compounds with a large volume per atom in our tests, it missed measured formation enthalpies by 0.06 eV per atom and volumes by 1.7% on average."}, "notes": ["A learned potential took the relaxation's first steps, and DFT finished it. No distortion of lower symmetry was looked for, except any that an order of spins or orbitals brings, so the crystal may be unstable against one.", "The values with spin–orbit coupling rest on a further run, with no atom moved. All the others leave it out. In our tests on six compounds, our DFT code and VASP differed by 0.01 eV per atom on average in the coupling's effect on the formation energy.", "The hull is built from a list of measured and predicted phases of these elements, in the same method. Most of those were relaxed by a learned potential and then loosely by DFT, which in a few left the potential's cell as it was.", "A label such as Pt1 counts that element's sites, in the structure's order.", "The formation energy is relative to bcc Fr (a calculated form, as the solid has never been made), fcc Pt and trigonal Te.", "Our list of phases has no other structure of this formula, so none was compared.", "Nearly all the compounds of Fr from which the hull is built are copies of like elements' compounds, so a missing competing phase is likelier than usual.", "Francium has no stable isotope, so this crystal is radioactive.", "Without spin–orbit coupling, a narrow gap in r²SCAN+rVV10 of a compound of Sb, Te, Hg or Tl can be too wide as well as too narrow.", "With spin–orbit coupling a gap in r²SCAN+rVV10 is usually too narrow, so it needn't be nearer the real one than the gap without."], "values": {"formation_energy_eV_per_atom": -0.665, "energy_above_hull_meV_per_atom": 0, "band_gap_eV": 0.8, "gap_is_direct": true, "least_direct_gap_eV": 0.8, "density_g_per_cm3": 8.3, "volume_Å3_per_atom": 33.23, "magnetic_order": "none", "formation_energy_with_spin_orbit_eV_per_atom": -0.631, "band_gap_with_spin_orbit_eV": 0.59, "least_direct_gap_with_spin_orbit_eV": 0.59, "dimensions_of_bonding": 3, "is_polar": false, "nearest_neighbours_Å": {"Pt–Te": 2.62, "Fr–Pt": 3.59}, "neighbours": {"Fr": "3 Pt at 3.59 Å and 9 Te (3 at 3.98 and 6 at 4.23 Å) [3 more Te at 4.65 Å]", "Pt1": "6 Te at 2.70 Å [PtTe₆ octahedron, angles 82 to 98°]", "Pt2": "4 Te at 2.62 Å and 2 Fr at 3.59 Å [PtTe₄ square, angles 85 to 95°]", "Te": "3 Pt (2 at 2.62 and 1 at 2.70 Å) and 3 Fr (1 at 3.98 and 2 at 4.23 Å)"}, "shortest_distances_of_other_pairs_Å": {"Pt–Pt": 3.98}, "lowest_mixture_of_other_formulas": [{"formula": "Fr2Pt3Te4", "space_group": "Fmmm", "share_of_atoms": 0.75, "formation_energy_eV_per_atom": -0.697, "structure_is_by_analogy": true}, {"formula": "PtTe2", "space_group": "P-3m1", "share_of_atoms": 0.25, "formation_energy_eV_per_atom": -0.427, "structure_is_from": "the Materials Project"}], "energy_above_that_mixture_meV_per_atom": -35}, "structure": {"cell": {"a": 7.957, "c": 21.814}, "sites": [["Fr", "6c", 0, 0, 0.2069], ["Pt", "3a", 0, 0, 0], ["Pt", "9e", 0.5, 0, 0], ["Te", "18h", 0.1621, 0.8379, 0.6064]], "relaxed_in": "r²SCAN+rVV10", "before_relaxation": {"source": "a guess, made by putting other elements into another crystal's structure, with its cell estimated from like compounds, by learned potentials and a fit to DFT's volumes", "space_group": "R-3m", "cell": {"a": 8.122, "c": 22.822}, "sites": [["Fr", "6c", 0, 0, 0.2094], ["Pt", "3a", 0, 0, 0], ["Pt", "9e", 0.5, 0, 0], ["Te", "18h", 0.162, 0.838, 0.6099]]}}, "notes_on_the_results": {"notes": ["Through its 6 Te, Pt1 shares edges with 6 Pt. Through its 4 Te, Pt2 shares edges with 2 Pt, and corners with 4 Pt (Pt–Te–Pt 99°). That count leaves out Fr.", "The relaxed crystal is itself among the listed phases, one built by analogy with a form of CsPt₂Se₃.", "No moments survive from a start with parallel spins.", "The band gap is direct, at the zone-boundary point k = (0, 0.5, 1). Here k is in the reciprocal axes of the conventional cell."]}, "run_times": {"relaxation_and_ground_state": ["The learned potential PET-MAD, first guess at the structure, which DFT may not use (12 atoms): 17 s on 4 vCPUs (AMD EPYC).", "Our DFT code, r²SCAN+rVV10 single point, 4 runs (12 atoms): from 39 s (16 k-points) to 2.4 min (25 k-points, spin-polarised) on 4 vCPUs (Intel Xeon), summing to 5.3 min.", "Our DFT code, r²SCAN+rVV10 relaxation (12 atoms, 4×4×4 k-mesh, 10 steps): 2.6 min on 16 vCPUs (Intel Xeon).", "Our DFT code, r²SCAN+rVV10 single point with band energies (12 atoms, 3×3×3 k-mesh, bands at 40 k-points): 26 s on 16 vCPUs (Intel Xeon).", "Our DFT code, r²SCAN+rVV10 single point with band energies (12 atoms, 3×3×3 k-mesh, bands at 20 k-points): 50 s on 4 vCPUs (Intel Xeon).", "Our DFT code, r²SCAN+rVV10+SOC single point with band energies, 2 runs (12 atoms, 16 k-points): 87 s (bands at 11 k-points) and 8.9 min (with a search for the band edges over many further k-points) on 16 vCPUs (Intel Xeon).", "Together these used 4.0 vCPU-hours."]}}